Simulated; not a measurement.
{"formula": "TaFeRhIr", "space_group": "I-4m2", "property": "altermagnetism and spin splitting", "method": {"name": "r²SCAN", "program": "dft", "known_error": "Its classing of a given order agreed with a second analysis for all 137 antiferromagnets in our tests, so it is as sure as the calculated order and structure."}, "notes": ["The values leave out spin–orbit coupling.", "The remaining notes are on the crystal's structure and ground state.", "r²SCAN puts the magnetic metals Cr, Fe and Co too low in energy beside many of their compounds, so one that has been made can seem unstable, most of all where that element is among its competing phases.", "r²SCAN can give a metal moments that are too large, or that the real one lacks, and can choose the wrong order."], "structure": {"cell": {"a": 3.989, "c": 7.279}, "sites": [["Ta", "2a", 0, 0, 0], ["Fe", "2b", 0, 0, 0.5], ["Rh", "2c", 0, 0.5, 0.25], ["Ir", "2d", 0, 0.5, 0.75]], "relaxed_in": "r²SCAN", "starting_structure": "a calculated one from the Alexandria database"}, "values": {"is_altermagnet": false, "largest_spin_moment_within_a_sphere_μB": 3.05}, "ground_state": {"method": "r²SCAN", "program": "dft", "energy_above_hull_meV_per_atom": 23, "magnetic_order": "antiferromagnetic"}, "notes_on_the_results": {"notes": ["In the calculated order, spins are opposed in all of the Fe–Fe pairs at 3.99 Å and in half at 4.60 Å. The real crystal's pattern can be another.", "It isn't an altermagnet, since a translation takes one spin's atoms to the other's, which makes the two spins' bands the same at every k-point. None of the orders that were searched is one."]}}